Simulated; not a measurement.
{"formula": "AgMgNiF6", "space_group": "C2/c", "property": "magnetic ground state among collinear orders", "method": {"name": "r²SCAN+U (U = 2.4 eV on Ni)", "program": "dft", "known_error": "On oxides and halides with a U in our tests, it told rightly whether a magnet has a net moment or is an antiferromagnet in 158 of 184, missed measured ordered moments by 0.3 μB on average, and gave an order to 10 of 11 that really have none. Its competing phases and elements may have used one too. Put on one zero, their energies agreed within 0.13 meV per atom in nine of ten, but about one magnetic run in fifty ended in another state."}, "notes": ["The moments are spins alone, and a site's is that within a sphere whose radius is about 0.4 of its atom's shortest bond.", "A label such as F2 counts that element's sites, in the structure's order."], "caution": "Some of these results are doubtful; see the notes after them.", "values": {"magnetic_order": "ferrimagnetic", "kind_of_order_is_decided_in_this_method": false, "net_moment_μB_per_formula_unit": 1.0, "magnetisation_T": 0.11, "site_moments_μB": {"Ag": -0.58, "Ni": 1.69, "F2": -0.06, "F1": -0.05}, "list_of_orders": [{"order": "the ground state's order (spins opposed in all of the Ag–Ni pairs at 3.80 Å, none of the Ag–Ag pairs at 4.65 Å and none at 5.21 Å)", "energy_meV_per_magnetic_atom": -50}, {"order": "spins opposed in half of the Ag–Ni pairs at 3.80 Å, none of the Ag–Ag pairs at 4.65 Å and none at 5.21 Å", "energy_meV_per_magnetic_atom": -26}, {"order": "spins opposed in 2/3 of the Ag–Ni pairs at 3.80 Å, none of the Ag–Ag pairs at 4.65 Å and 2/3 at 5.21 Å", "energy_meV_per_magnetic_atom": -22}, {"order": "parallel spins", "energy_meV_per_magnetic_atom": 0}]}, "structure": {"cell": {"a": 5.15, "b": 9.064, "c": 9.491, "beta": 92.06}, "sites": [["Ag", "4a", 0, 0, 0], ["Mg", "4e", 0, 0.3154, 0.25], ["Ni", "4e", 0, 0.6491, 0.25], ["F", "8f", 0.1566, 0.4826, 0.3625], ["F", "8f", 0.1797, 0.1557, 0.366], ["F", "8f", 0.1903, 0.1999, 0.8585]], "relaxed_in": "r²SCAN+U (U = 2.4 eV on Ni)", "starting_structure": "a calculated one from the Alexandria database"}, "ground_state": {"method": "r²SCAN+U", "program": "dft", "energy_above_hull_meV_per_atom": 45}, "notes_on_the_results": {"notes": ["By their coarse meshes of k-points, the list's energies can be several meV off.", "The crystal's relaxation began in space group P-31c with 18 atoms in the primitive cell, and didn't keep that symmetry.", "The magnetic order is undecided, since the lowest states are too close to rank with confidence. One of them has opposed spins and no net moment, and the values are for another. Spins are opposed in all of the Ag–Ni pairs at 3.69 Å and in all at 3.81 Å.", "This is the lowest state found from 13 collinear starts. The list's distances and energies, per Ag or Ni atom, are from rougher runs with fewer k-points, on the structure to which parallel spins first relaxed. With the two compared states relaxed and with the full k-points, this state lies 37 meV per Ag or Ni atom below parallel spins. The gap depends on the order: in r²SCAN+U and on the same k-points, another state, with opposed spins and no net moment, has a gap that is 0.16 eV wider. The list leaves out further states, from −18.5 up.", "The starting structure's symmetry leaves electrons in a partly filled degenerate level, which this order's lower symmetry splits. Parallel spins weren't found with it split alike, so the difference between the two isn't a coupling of spins alone.", "The crystal has moments on Ag, which has no U, and in our tests on such compounds the gap in r²SCAN+U was typically a third of HSE06's."]}}